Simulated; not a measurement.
{"formula": "C14H20N2NaO2P", "space_group": "Cc", "property": "pair of antisites", "of": {"defect": "N and O on each other's sites", "charge": 0}, "method": {"name": "r²SCAN+rVV10 supercell, relaxed in a fixed cell", "program": "dft", "known_error": "It wasn't checked against measurement; in our tests larger cells changed it by up to 0.52 eV, and may change it by more where the two atoms aren't neighbours or leave their sites."}, "notes": ["Two nearby atoms of unlike elements, from among N and O, were exchanged in a supercell of 160 atoms that repeats every 8.5 Å, and all atoms were relaxed in the fixed cell.", "Only the neutral defect was calculated, though in a crystal with a gap a charged one may cost less.", "An element's sites are numbered in the order in which the structure lists them.", "The remaining notes are on the crystal's structure and ground state.", "The gap in r²SCAN+rVV10 is typically 20 to 30% too narrow, by our tests."], "values": {"energy_to_exchange_two_nearby_atoms_eV": 1.08}, "structure": {"cell": {"a": 14.89, "b": 8.297, "c": 12.319, "beta": 95.03}, "sites": [["Na", "4a", 0.0089, 0.1687, -0.001], ["C", "4a", 0.0144, 0.3733, 0.3358], ["C", "4a", 0.0586, 0.4421, 0.5199], ["C", "4a", 0.0513, 0.297, 0.4436], ["C", "4a", 0.1833, 0.2361, 0.1635], ["C", "4a", 0.2354, 0.0766, 0.0235], ["C", "4a", 0.2291, 0.2971, 0.6991], ["C", "4a", 0.2266, 0.3535, 0.8065], ["C", "4a", 0.2668, 0.1456, 0.2086], ["C", "4a", 0.3147, 0.1156, 0.1055], ["C", "4a", 0.3012, 0.3315, 0.6395], ["C", "4a", 0.2963, 0.4447, 0.8563], ["C", "4a", 0.3724, 0.4257, 0.6873], ["C", "4a", 0.37, 0.4829, 0.7971], ["C", "4a", 0.449, -0.0045, 0.3747], ["P", "4a", 0.0098, 0.0789, 0.7311], ["O", "4a", 0.1615, 0.1743, 0.0542], ["O", "4a", 0.4923, 0.0575, 0.4754], ["N", "4a", 0.4484, 0.5297, 0.1405], ["N", "4a", 0.444, 0.4276, 0.3319], ["H", "4a", 0.0444, 0.4129, 0.6033], ["H", "4a", 0.0033, 0.2086, 0.4702], ["H", "4a", 0.0682, 0.435, 0.2973], ["H", "4a", 0.125, 0.4989, 0.5218], ["H", "4a", 0.1162, 0.2374, 0.4387], ["H", "4a", 0.1251, 0.216, 0.2098], ["H", "4a", 0.1733, 0.2251, 0.6637], ["H", "4a", 0.2164, 0.0507, 0.5282], ["H", "4a", 0.1691, 0.3236, 0.8511], ["H", "4a", 0.1964, 0.3657, 0.1586], ["H", "4a", 0.2466, 0.1061, 0.9394], ["H", "4a", 0.2484, 0.0308, 0.2443], ["H", "4a", 0.3035, 0.2867, 0.5569], ["H", "4a", 0.3066, 0.2161, 0.2699], ["H", "4a", 0.2951, 0.5142, 0.4398], ["H", "4a", 0.3489, 0.2253, 0.0816], ["H", "4a", 0.3637, 0.0177, 0.1136], ["H", "4a", 0.385, 0.062, 0.8903], ["H", "4a", 0.4356, 0.0974, 0.3198], ["H", "4a", 0.4818, 0.2131, 0.7785]], "relaxed_in": "r²SCAN+rVV10", "starting_structure": "a measured one from the Crystallography Open Database"}, "ground_state": {"method": "r²SCAN+rVV10", "program": "dft", "energy_above_hull_meV_per_atom": 213, "magnetic_order": "none"}, "notes_on_the_results": {"notes": ["The cheapest pair is N2–O2 (3.58 Å), whose exchange takes 1.08 eV.", "The mean distance to the atoms that were nearest to each site goes from 1.37 to 1.38 Å with O on N2's site (1 C) and from 1.45 to 1.37 Å with N on O2's site (2 C, which end at 1.27 to 1.47 Å). The distances that shorten by 0.4 Å or more, to under 3.6 Å, are 1 H–P from 3.14 to 1.46 Å, 2 H–Na from 3.88 to 3.45 Å, 1 H–O from 2.75 to 2.32 Å, 1 H–P from 4.41 to 3.25 Å, 1 H–N from 4.23 to 2.45 Å, 1 H–P from 4.90 to 3.44 Å and 47 more, which may include new bonds. In all, 1 C and 6 H move by 0.8 to 1.9 Å.", "The crystal's gap in r²SCAN+rVV10 is 3.23 eV, and the swap leaves 2.0 electrons in it, about 1.2 eV above the valence band.", "A learned potential (PET-OMat) finds the crystal itself ready to distort, which may be its own error, so DFT started from the undistorted crystal. Other minima weren't looked for, and one may be lower. Also relaxed: N1–O1 (3.64 Å), 0.08 eV higher; N2–O1 (4.14 Å), 1.02 eV higher; N1–O2 (4.07 Å), 1.05 eV higher. The relaxation kept any symmetry that the pair has, which may be all that stops its atoms from going back.", "The remaining notes are on the crystal's structure and ground state.", "Its volume ends 8% smaller than in the measured structure from which it began. The calculation leaves out thermal and zero-point expansion."]}, "run_times": {"this_property": ["Choice of a supercell: 2 s on 16 vCPUs (AMD EPYC).", "The learned potential PET-OMat, relaxations of a supercell with an antisite pair (160 atoms, 4 defect positions): 3.2 min on 16 vCPUs (AMD EPYC).", "r²SCAN+rVV10 relaxation in a fixed cell, 7 runs (160 atoms, 4 k-points): from 59 s (13 steps) to 3.7 min (16 steps) on 16 vCPUs, summing to 13 min.", "r²SCAN+rVV10 single point, 12 runs: from 9 s (80 atoms, 8 k-points) to 60 s (160 atoms, 4 k-points, spin-polarised) on 16 vCPUs, summing to 7.0 min.", "Together these used 6.3 vCPU-hours.", "Its runs, timed or not, include those on the perfect crystal."]}}